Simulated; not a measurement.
{"formula": "C8H4F3N", "space_group": "P2_1/c", "property": "point defect", "of": {"defect": "F vacancy", "site": ["F", "4e", 0.1957, 0.6113, 0.2517]}, "method": {"name": "r²SCAN+rVV10 supercell at one k-point, searched from several starting structures in PBEsol, corrected for its size, and set against HSE06's band edges", "program": "VASP 6.6.1, with our DFT code for the band edges and the permittivity, and pydefect 0.10.1 for the correction", "known_error": "Seven anion vacancies' levels were 0.6 eV from measured ones on average; formation energies were 0.5 eV off for Schottky and Frenkel pairs, nearly all in halides, and a like calculation of neutral oxygen vacancies was 0.8 eV off."}, "notes": ["The remaining notes are on the crystal's structure and ground state.", "In a crystal of molecules, the gap in r²SCAN+rVV10 was typically 35 to 45% narrower than by G₀W₀ in our tests."], "caution": "Some of these results are doubtful; see the notes after them.", "structure": {"cell": {"a": 7.926, "b": 5.893, "c": 15.403, "beta": 109.05}, "sites": [["C", "4e", 0.1589, 0.2392, 0.071], ["C", "4e", 0.1654, 0.1869, 0.4162], ["C", "4e", 0.2034, 0.1166, 0.5075], ["C", "4e", 0.2115, 0.0487, 0.3549], ["C", "4e", 0.2838, 0.5937, 0.037], ["C", "4e", 0.2931, 0.6593, 0.8847], ["C", "4e", 0.3274, 0.7315, 0.9747], ["C", "4e", 0.3415, 0.6936, 0.317], ["H", "4e", 0.0982, 0.1528, 0.894], ["H", "4e", 0.1837, 0.1012, 0.2842], ["H", "4e", 0.3106, 0.6482, 0.1074], ["H", "4e", 0.3877, 0.6049, 0.4966], ["N", "4e", 0.1241, 0.1209, 0.1226], ["F", "4e", 0.1957, 0.6113, 0.2517], ["F", "4e", 0.4359, 0.6915, 0.7728], ["F", "4e", 0.4404, 0.5131, 0.3572]], "relaxed_in": "r²SCAN+rVV10", "starting_structure": "a measured one from the Crystallography Open Database"}, "values": {"host_band_gap_eV": 4.77, "stable_charges": [1, 0], "further_charges_may_be_stable": true, "transition_levels": [{"charges": "+1/0", "above_valence_band_eV": 1.34, "below_conduction_band_eV": 3.43}], "formation_energy_with_fermi_level_at_valence_band_top_eV": {"+1": 0.29, "0": 1.63}, "formation_energy_with_fermi_level_in_mid_gap_eV": 1.63, "growth_for_these_energies": {"chemical_potentials_from_elements_at_0_K_eV": {"F": -2.54}, "in_equilibrium_with": ["the phases into which the crystal would decompose, in its place", "elemental C", "solid CF₄ from the Materials Project"]}, "unpaired_electrons": {"+1": 0, "0": 1}, "capture_of_a_carrier": {"charge_before": 1, "captures": "electron", "zero_phonon_line_eV": 3.43, "relaxation_energy_eV": 0.28, "mean_phonon_energy_meV": 115, "huang_rhys_factor": null, "classical_barrier_to_nonradiative_capture_eV": 8.82, "emission_peak_if_radiative_eV": 3.15, "emission_width_at_300_K_eV": 0.43}}, "ground_state": {"method": "r²SCAN+rVV10", "program": "our DFT code", "energy_above_hull_meV_per_atom": 314, "magnetic_order": "none"}, "notes_on_the_results": {"notes": ["Charges from +3 to −1 were calculated, in a supercell of 128 atoms whose images lie 9.9 Å apart. There, at one mean-value k-point, away from Γ, VASP relaxed ten defect structures with PBEsol, and then, with r²SCAN+rVV10, the best at each charge that the defect held. A relaxation stops, often at its first step in the second functional, once it is predicted to gain under 4 meV more in the first or 8 meV in the second, and that gain is counted. One that runs out of steps may have up to 50 meV left. The size correction (after Kumagai and Oba) uses a static permittivity of 2.7 to 3.2 by axis. Of three sites it is on the one that is lowest at a charge of +1, by 0.02 and 0.04 eV in PBEsol. Its other charges were started only there, and on another site its levels may differ.", "Aligned by the mean electrostatic potential, HSE06's valence-band top lies 0.36 eV below r²SCAN+rVV10's, and its conduction-band bottom 0.41 eV above r²SCAN+rVV10's, whose gap is 4.00 eV with the supercell's settings. Unless it is said below, a deep level stays put while those edges move, so its depth changes by that edge's shift.", "It isn't clear whether one of its orbitals shifts with a band edge from r²SCAN to HSE06, which leaves its acceptor level (between 4.23 and 4.77 eV above the valence-band top) unsettled.", "At a charge of +1, its nearest C (at first 1.35 Å away) moves about 0.2 Å outwards. At a charge of 0, with one unpaired electron and 40% of the atoms' spin on two C, its nearest C (at first 1.35 Å away) moves about 0.15 Å outwards. At a charge of −1, its nearest C (at first 1.35 Å away) moves about 0.1 Å outwards.", "By these energies the crystal can't form from F₂, H₂ and N₂ at 1000 K and 1 bar (−1.09 eV for F, −0.71 eV for H and −1.03 eV for N), so, of the growths that its competing phases allow, the one that needs the least of those gases is taken, whether or not it is the best. These energies put the crystal 313 meV per atom above its competing phases of other formulas, so it is taken as level with them, which narrows the chemical potentials' range or fixes them.", "At a charge of +1 the defect can capture an electron from the conduction-band bottom, which frees 3.43 eV. The atoms then move, by 1.8 amu^½ Å in mass-weighted distance, and give 0.28 eV to phonons, so the emission peaks at 3.15 eV. Of that relaxation, 0.09 eV is the correction for the cell's size, mostly for the ions' polarisation beyond it. The motion and its forces are only those within the cell. By the forces that set off that motion, the phonons' mean energy is 115 meV, and so the Huang–Rhys factor is 2.4. That makes the band 0.42 eV wide at half its height in the cold, and 0.43 eV at 300 K. The two states' parabolas cross 8.8 eV up, which is the classical barrier to capture without light. Any error in HSE06's gap passes into these energies. Stiff modes rule the phonons' mean energy, and far softer ones the atoms' motion, so that Huang–Rhys factor can't be trusted. The electron is taken from its band's edge, though by this method it first traps itself in this crystal, by 0.37 eV, which would lower the zero-phonon line by as much. In our tests in GaN, this method's emission peaks were 0.15 to 0.9 eV too low.", "The energy at a charge of −1 turns on whether one of its orbitals shifts with a band edge from r²SCAN to HSE06, so neither that nor its levels are settled. Whether a charge more negative than 0 is stable isn't known, since that turns on an energy that this method can't give.", "These numbers aren't settled, and are only for information. With the Fermi level at the valence-band top, the formation energy came out at 5.86 eV at a charge of −1. Counted from the valence-band top, the runs put the level (0/−1) at 4.23 eV.", "No growth is in equilibrium with so unstable a crystal. Its own atoms' chemical potentials are on average 0.31 eV higher than those that are used, and one element's may be many times that, which would shift the formation energies, but not the levels.", "HSE06 often makes so wide a gap too narrow, by a few tenths of an eV or, in the widest, by over 2 eV, so levels may lie further from one edge or both than is given, and one just inside the true gap may be missed. The edges' error also passes into the formation energies of charged states, and of those with a shallow or localised carrier.", "The remaining notes are on the crystal's structure and ground state.", "Its volume ends 7% smaller than in the measured structure from which it began. The calculation leaves out thermal and zero-point expansion."]}, "run_times": {"this_property": ["Our DFT code, r²SCAN single point, 2 runs (64 atoms): 9 s (18 k-points) and 19 s (60 k-points) on 16 vCPUs (AMD EPYC).", "Our DFT code, r²SCAN single point with band energies, 4 runs (64 atoms): from 13 s (32 k-points, bands at 4 k-points) to 37 s (18 k-points, bands at 89 k-points) on 16 vCPUs (AMD EPYC), summing to 1.7 min.", "Our DFT code, HSE06 single point with band energies (64 atoms, 8 k-points, bands at 2 k-points): 3.9 min on 16 vCPUs (AMD EPYC).", "Our DFT code, r²SCAN DFPT Γ-point phonons, permittivity and Born charges with their ground state (64 atoms, 18 k-points, further k-points of its own for the field's response): 2.9 min on 16 vCPUs (AMD EPYC).", "pydefect, finite-size charge corrections, 10 runs: 2 to 4 s each on 4 vCPUs (AMD EPYC), summing to 26 s.", "Its runs, timed or not, include those on the perfect crystal, and any on an element, but not those behind its hull of competing phases."]}}